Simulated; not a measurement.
{"material": "A free film of tetragonal (P4₂/nmc) HfO2 with (112) faces, 3 layers of cations thick, at its crystal's own lattice, bare", "series": ["A free film of tetragonal (P4₂/nmc) HfO2 with (112) faces, at its crystal's own lattice, bare. What changes is the thickness.", "A free film of HfO2 with faces that come from the fluorite cube's {110}, 3 layers of cations thick, at its crystal's own lattice, bare. What changes is the phase and its face.", "A free film of a compound in the phase tetragonal (P4₂/nmc) with (112) faces, 3 layers of cations thick, at its crystal's own lattice, bare. What changes is the compound."], "method": "Plane-wave PAW DFT in VASP 6.6.1, with static nuclei and a 600 eV cutoff, on a neutral periodic film of Hf6O12 with 14 Å of vacuum and a dipole correction. It was cut from the crystal's r²SCAN+rVV10 structure (indexed on a cell of 3.565, 3.565 and 5.157 Å at 90.0°, 90.0° and 90.0°), with a face of 5.042 × 7.212 Å at 90.0°. Energies are on a 2×1 k-mesh that is shifted off Γ. Levels are on a 2×2 one with Γ, which can miss a band's edge, and so are HSE06's energies, as differences from r²SCAN+rVV10's. One-shot HSE06 is HSE06's energy and levels on r²SCAN+rVV10's orbitals, without self-consistency. There is no vibrational energy, substrate or electrode. The learned potential PET-MAD, with an electrostatic term of ours, relaxed 226 arrangements of a face on 1 cut between the layers of cations, with the inside held, and then 16 whole films. It also relaxed 31 starts made from the forms that like films take at another thickness or strain, in a smaller cell or in a like compound. With steps from PET-MAD, r²SCAN+rVV10 relaxed 7 structures, and this is the lowest that keeps the phase. The others ended -1.24, -1.69, -1.69, -1.69, -1.69 and -1.69 eV from it. No larger cell was searched, and no other phase unless this film or a like one fell into it. It was held to the symmetry that it was cut with. The other functionals' values are single points on that structure and on its crystal's. By our own marks, a film keeps its phase if at most a twentieth of its middle layers' bonds break, as few are new, and as vectors they lie within 0.3 Å of the crystal's on average, and keep 40% of the differences between their lengths. A bond that moves by over 1.2 Å counts as broken.", "known_errors": ["r²SCAN+rVV10's bare surface energies, as means over Wulff shapes, against 17 measured on oxides, nearly all by calorimetry on powders: 28% off on average (our mark is 25%), and 7 are too large in size; the changes between them are 79% off (mark 50%), and 37 of 49 go the right way. This missed our marks. The measurements disagree too: monoclinic ZrO2 has 3.45 J/m² by its heat of solution (Radha et al., 2009), and 1.93 by that of adsorbing water (Drazin and Castro, 2015).", "r²SCAN+rVV10's shifts of the outer atoms, against 18 from diffraction on TiO2, Al2O3, MgO and ZnO: 64% off on average (our mark is 40%), and 12 are too large in size; 16 of 18 have the right sign. This missed our marks.", "The crystals' ionisation energies in HSE06, one-shot or self-consistent, against 9 from photoemission on oxides and GaN: 7% off on average (our mark is 10%), and 3 are too large in size; the changes between them are 71% off (mark 50%), and 24 of 27 go the right way. This missed our marks.", "A search with twice the effort, from another seed, found a lower form, by over 0.02 J/m², in 0 of 40 bare films that keep their phase. The largest gain was 0.00 J/m², or 0% of their mean surface energy.", "The records give the forms so found, but a film with no such start may have missed as much.", "In PBEsol, Quantum ESPRESSO's energies for each area differ from VASP's by 1.1% on average, in 82 of our bare films.", "On average over the 348 of our bare HfO2 films that had both, one-shot HSE06 differs from self-consistent HSE06 by 0.3% in the energy for each area, +0.05 eV (+0.6%) in the ionisation energy and +0.13 eV (+2.5%) in the gap.", "Another code, our DFT code, with its own PAW files, puts the polar, antipolar and tetragonal crystals' r²SCAN+rVV10 energies over the monoclinic's within 2.1 meV per cation of VASP's, and within 3.5%."], "thickness_at_the_crystal's_density_nm": 0.54, "r²SCAN+rVV10_phase": "Of the 16 bonds that its middle has as cut, it has broken 0, and it has made 0 new. As vectors they lie 0.18 Å from the crystal's, and have 76% of the differences between their lengths. The coordination there is 4.6. So it keeps its phase, but only while its symmetry is held. Without its symmetry, the lowest film that was found lies 1.69 eV a cell (282 meV per cation) lower in r²SCAN+rVV10, at the same lattice. Of the 16 bonds that that one's middle has as cut, it has broken 2, and it has made 0 new. As vectors they lie 0.55 Å from the crystal's, and have 52% of the differences between their lengths. The coordination there is 5.8. So it has left its phase, as it was cut.", "energies": {"about": "The film's energy over that of its crystal, for the area of its two faces, so it's their mean.", "surface_energy_J_per_m2": {"r²SCAN+rVV10": 2.229, "r²SCAN": 1.979, "PBEsol": 1.859, "LDA": 2.112, "one-shot HSE06": 1.825, "HSE06": 1.821, "spread_as_percent_of_the_main_value": 18}, "the_compound's_usual_phase": "monoclinic (P2₁/c)", "the_film's_energy_over_that_phase's_crystal_meV_per_cation": {"r²SCAN+rVV10": 1814.1, "r²SCAN": 1644.6, "PBEsol": 1541.3, "LDA": 1712.3, "one-shot HSE06": 1536.5, "HSE06": 1532.2}, "its_own_crystal's_part_of_that_meV_per_cation": {"r²SCAN+rVV10": 127.8, "r²SCAN": 147.5, "PBEsol": 134.8, "LDA": 114.6, "one-shot HSE06": 155.5, "HSE06": 154.7}}, "r²SCAN+rVV10_stress": {"about": "The film's stress beyond its crystal's, as the mean of its two faces. It's positive where a face would shrink, and x is along the cell's first axis.", "surface_stress_N_per_m": {"xx": -3.54, "yy": 4.63, "xy": -0.01}}, "levels_eV": {"the_top's_vacuum_over_the_bottom's": {"r²SCAN+rVV10": 0.0, "r²SCAN": 0.0, "PBEsol": 0.0, "LDA": 0.0, "HSE06": 0.0}, "about_the_edges": "Against the vacuum beside each face. The film's own edges are its last filled and first empty levels, wherever in the film they lie. The crystal's edges are those of the bulk, placed by the mean potential at the middle layers' cations, so they leave out surface states and confinement.", "the_film's_own_edges": {"r²SCAN+rVV10": {"top": {"ionisation_energy": 6.0, "electron_affinity": 2.0}, "bottom": {"ionisation_energy": 6.0, "electron_affinity": 2.0}, "gap": 4.0}, "one-shot HSE06": {"top": {"ionisation_energy": 6.74, "electron_affinity": 1.76}, "bottom": {"ionisation_energy": 6.74, "electron_affinity": 1.76}, "gap": 4.98}, "HSE06": {"top": {"ionisation_energy": 6.68, "electron_affinity": 1.81}, "bottom": {"ionisation_energy": 6.68, "electron_affinity": 1.81}, "gap": 4.87}}, "the_crystal's_edges": {"r²SCAN+rVV10": {"top": {"ionisation_energy": 6.62, "electron_affinity": 1.44}, "bottom": {"ionisation_energy": 6.62, "electron_affinity": 1.44}, "gap": 5.17}, "one-shot HSE06": {"top": {"ionisation_energy": 7.33, "electron_affinity": 0.98}, "bottom": {"ionisation_energy": 7.33, "electron_affinity": 0.98}, "gap": 6.35}, "HSE06": {"top": {"ionisation_energy": 7.31, "electron_affinity": 1.06}, "bottom": {"ionisation_energy": 7.31, "electron_affinity": 1.06}, "gap": 6.25}}}, "r²SCAN+rVV10_structure": {"about": "Coordinations are Hoppe's effective ones, with their weighted bond lengths. An anion's charge is Bader's, with its hydrogens'. A face's anions are those down to 1.2 Å under its outer layer of cations.", "space_group_within_0.05_A": "P2/c", "its_cut_leaves_two_like_faces": true, "the_crystal": {"coordination": 6.8, "bond_A": 2.143, "bader_charge_e": 2.67, "anions": ["8 O on 4 cations at 2.21 Å, -1.34 e"]}, "layers_of_cations_from_the_top": {"coordination": [4.8, 4.6, 4.8], "bond_A": [2.044, 2.029, 2.044], "bader_charge_e": [2.58, 2.6, 2.58]}, "spacings_between_them_A": [1.69, 1.69], "their_changes_from_the_crystal's_percent": [-6.2, -6.2], "each_face's_anions_and_any_foreign_ones_inside": {"top": ["4 O on 2 cations at 2.01 Å, -1.27 e"], "bottom": ["4 O on 2 cations at 2.01 Å, -1.27 e"]}, "cell_A": [[5.042, 0.0, 0.0], [0.0, 7.212, 0.0], [0.0, 0.0, 18.4]], "fractional_positions": {"O": "0.3365 0.3306 0.6200; 0.6635 0.8306 0.6200; 0.8186 0.2668 0.5910; 0.1814 0.7668 0.5910; 0.2593 0.0748 0.5079; 0.7407 0.5748 0.5079; 0.7407 0.0267 0.4921; 0.2593 0.5267 0.4921; 0.1814 0.8347 0.4090; 0.8186 0.3347 0.4090; 0.6635 0.7709 0.3800; 0.3365 0.2709 0.3800", "Hf": "0.5325 0.0836 0.5919; 0.4675 0.5836 0.5919; 0.0142 0.3007 0.5000; 0.9858 0.8007 0.5000; 0.5325 0.5179 0.4081; 0.4675 0.0179 0.4081"}}, "run_times": ["a crystal's r²SCAN+rVV10 relaxation in VASP, with steps from PET-MAD, 6 runs (12 atoms): 264 to 519 s each on 8 vCPUs (AMD EPYC).", "a search of the faces with the learned potential PET-MAD, 2 runs (18 atoms): 82 to 177 s each on 16 vCPUs (AMD EPYC).", "a film's r²SCAN+rVV10 relaxation in VASP, with steps from PET-MAD, 8 runs (18 atoms): 207 to 1,902 s each on 8 vCPUs (AMD EPYC, Intel Xeon).", "relaxations with the learned potential PET-MAD, 3 runs (18 atoms): 44 to 74 s each on 8 vCPUs (AMD EPYC, Intel Xeon).", "a film's single points in VASP, in r²SCAN+rVV10, r²SCAN, PBEsol and the LDA, with Bader's charges by critic2 (18 atoms): 300 s on 8 vCPUs (AMD EPYC).", "a film's one-shot HSE06 single point in VASP, after one in r²SCAN+rVV10 (18 atoms): 130 s on 16 vCPUs (AMD EPYC).", "a film's HSE06 single point in VASP, after one in r²SCAN+rVV10 (18 atoms): 700 s on 16 vCPUs (AMD EPYC).", "a crystal's single points in VASP, in r²SCAN+rVV10, r²SCAN, PBEsol and the LDA, with Bader's charges by critic2, 2 runs (12 atoms): 172 to 288 s each on 8 vCPUs (AMD EPYC, Intel Xeon).", "a crystal's one-shot HSE06 single point in VASP, after one in r²SCAN+rVV10, 3 runs (12 atoms): 135 to 157 s each on 8 vCPUs (AMD EPYC).", "a crystal's HSE06 single point in VASP, after one in r²SCAN+rVV10, 3 runs (12 atoms): 583 to 984 s each on 32 vCPUs (AMD EPYC).", "a crystal's r²SCAN+rVV10 relaxation in VASP, with steps from PET-MAD, 3 runs (12 to 24 atoms): 415 to 482 s each on 16 vCPUs (AMD EPYC).", "a crystal's single points in VASP, in r²SCAN+rVV10, r²SCAN, PBEsol and the LDA, with Bader's charges by critic2 (12 atoms): 176 s on 16 vCPUs (AMD EPYC)."]}